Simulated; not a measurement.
{"formula": "NaAg2CrBr6", "space_group": "R3", "property": "relaxed structure and formation energy", "method": {"name": "r²SCAN+U+rVV10 (U = 1 eV on Cr)", "program": "dft", "known_error": "On oxides and halides with a U in our tests, it missed measured formation enthalpies by 0.03 eV per atom and volumes by 2% on average. Its competing phases and elements may have used any of our builds. Put on one zero, their energies agreed within 0.13 meV per atom in nine of ten, but about one magnetic run in fifty ended in another state."}, "notes": ["A learned potential took the relaxation's first steps, and DFT finished it. No distortion of lower symmetry was looked for, except any that an order of spins or orbitals brings, so the crystal may be unstable against one.", "The hull is built from a list of measured and predicted phases of these elements, in the same method. Most of those were relaxed by a learned potential and then loosely by DFT, which in a few left the potential's cell as it was.", "The energies of the metals with a U, and of O₂, F₂ and Cl₂, each have a shift that is fitted to measured formation enthalpies.", "A label such as Ag1 counts that element's sites, in the structure's order.", "The formation energy is relative to bcc Na, fcc Ag, Cr's fitted energy and solid Br₂.", "Our list of phases has no other structure of this formula, so none was compared.", "In our tests on five chlorides and bromides, the gap in r²SCAN with a U was up to 1.5 eV too narrow.", "r²SCAN+U+rVV10 can choose the wrong magnetic order, or give one to a crystal that really has none."], "values": {"formation_energy_eV_per_atom": -0.884, "energy_above_hull_meV_per_atom": 48, "band_gap_eV": 1.3, "gap_is_direct": false, "least_direct_gap_eV": 1.32, "density_g_per_cm3": 4.92, "volume_Å3_per_atom": 25.98, "magnetic_order": "ferromagnetic", "kind_of_order_is_decided_in_this_method": true, "net_moment_μB_per_formula_unit": 3.0, "dimensions_of_bonding": 3, "is_polar": true, "nearest_neighbours_Å": {"Cr–Br": 2.52, "Ag–Br": 2.74, "Na–Br": 2.85}, "neighbours": {"Na": "6 Br (3 at 2.85 and 3 at 2.95 Å) [NaBr₆ octahedron, angles 88 to 96°]", "Ag1": "6 Br (3 at 2.75 and 3 at 2.98 Å) [AgBr₆ octahedron, angles 76 to 105°]", "Ag2": "6 Br (3 at 2.74 and 3 at 3.05 Å) [AgBr₆ octahedron, uneven bonds, angles 71 to 108°]", "Cr": "6 Br (3 at 2.52 and 3 at 2.54 Å) [CrBr₆ octahedron]", "Br1": "1 Cr at 2.54 Å, 2 Ag at 2.74 and 2.98 Å and 1 Na at 2.95 Å", "Br2": "1 Cr at 2.52 Å, 2 Ag at 2.75 and 3.05 Å and 1 Na at 2.85 Å"}, "shortest_distances_of_other_pairs_Å": {"Na–Ag": 3.6, "Ag–Cr": 3.76}, "lowest_mixture_of_other_formulas": [{"formula": "AgBr", "space_group": "Fm-3m", "share_of_atoms": 0.4, "formation_energy_eV_per_atom": -0.436, "structure_is_from": "the Materials Project"}, {"formula": "CrBr3", "space_group": "R-3", "share_of_atoms": 0.4, "formation_energy_eV_per_atom": -0.996, "structure_is_from": "the Materials Project"}, {"formula": "NaBr", "space_group": "Fm-3m", "share_of_atoms": 0.2, "formation_energy_eV_per_atom": -1.8, "structure_is_from": "the Materials Project"}], "energy_above_that_mixture_meV_per_atom": 48}, "structure": {"cell": {"a": 6.98, "c": 18.47}, "sites": [["Na", "3a", 0, 0, 0], ["Ag", "3a", 0, 0, 0.1949], ["Ag", "3a", 0, 0, 0.711], ["Cr", "3a", 0, 0, 0.5073], ["Br", "9b", 0.0454, 0.3576, 0.096], ["Br", "9b", 0.0391, 0.6604, 0.2548]], "relaxed_in": "r²SCAN+U+rVV10 (U = 1 eV on Cr)", "before_relaxation": {"source": "a calculated one from the Alexandria database", "space_group": "R3", "cell": {"a": 7.095, "c": 18.934}, "sites": [["Na", "3a", 0, 0, 0], ["Ag", "3a", 0, 0, 0.1939], ["Ag", "3a", 0, 0, 0.7126], ["Cr", "3a", 0, 0, 0.5104], ["Br", "9b", 0.0449, 0.3617, 0.101], ["Br", "9b", 0.0484, 0.6692, 0.2571]]}}, "notes_on_the_results": {"notes": ["Through its 6 Br, Na shares a face with 1 Ag, edges with 3 Ag, and corners with 3 Ag and 6 Cr. Through its 6 Br, Ag1 shares a face with 1 Na, edges with 3 Cr, and corners with 3 Na and 6 Ag (Ag–Br–Ag 118 to 130°). Through its 6 Br, Ag2 shares a face with 1 Cr, edges with 3 Na, and corners with 6 Ag (Ag–Br–Ag 118 to 130°) and 3 Cr. Through its 6 Br, Cr shares a face with 1 Ag, edges with 3 Ag, and corners with 6 Na and 3 Ag.", "Occupations of the d shells' natural orbitals, out of 1 for each spin, with U = 1 eV on Cr: Cr, majority 0.99 × 3, 0.43 × 2 and minority 0.24 × 2, 0.07 × 3.", "The band gap is indirect, from the zone-boundary point k = (0, 0.5, 1) to a point near k = (0.18, 0.24, 0.93). At their nearest, the two edges' k-points lie 0.24 Å⁻¹ apart. Both edges of the gap belong to the majority spin. The least direct gap within one spin lies at a point near k = (0.12, 0.3, 0.82). Here k is in the reciprocal axes of the conventional cell."]}, "run_times": {"relaxation_and_ground_state": ["The learned potential PET-OMat, first guess at the structure, which DFT may not use (10 atoms): 9 s on 4 vCPUs (AMD EPYC).", "r²SCAN+U+rVV10 single point, 5 runs: from 10 s (10 atoms, 3×3×3 k-mesh, light settings) to 34 s (20 atoms, 16 k-points, spin-polarised, light settings) on 4 vCPUs (Intel Xeon), summing to 1.8 min.", "r²SCAN+U+rVV10 single point, 7 runs (spin-polarised): from 7 s (10 atoms, 162 k-points) to 72 s (40 atoms, 64 k-points) on 16 vCPUs, summing to 2.4 min.", "r²SCAN+U+rVV10 relaxation (10 atoms, 50 k-points, spin-polarised, 7 steps): 13 s on 16 vCPUs (Intel Xeon).", "r²SCAN+U+rVV10 single point with band energies, 3 runs (10 atoms, 256 k-points, spin-polarised): from 27 s (bands at 39 k-points) to 32 s (bands at 22 k-points) on 16 vCPUs (Intel Xeon), summing to 89 s.", "Together these used 73 vCPU-minutes."]}}